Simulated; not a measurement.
{"material": "bilayer TiBr₂", "family": "bilayers of layered halides, oxides and other crystals", "design": {"layer": "TiBr2"}, "joint": "bilayer TiBr₂", "method": "Two layers in vacuum, at 0 K, with their atoms and lattice relaxed in r²SCAN+rVV10 (PAW, 500 eV, and 700 eV for the lattice). They are also pressed up to 1.2 Å closer and relaxed again, and the lower minimum is kept. Stiffnesses are those between the layers' centres of mass, with each plane of atoms free to move as a whole, and that for shear is the mean of two directions. The parted layers keep the joint's lattice. Where a crystal has two unlike gaps that alternate, only one is calculated. What is given for one layer is the bottom one's, and the top one may differ. A gap under 0.05 eV is given as 0. None is given unless r²SCAN+rVV10's runs agree in each atom's moment and in the direct gap at the zone's centre, and HSE06 keeps the atoms' spins. The starting order of the spins was picked from collinear starts in one layer, in three cells of twice the area, by single points in r²SCAN+rVV10. It needn't be the lowest, or the real crystal's. Another order replaces parallel spins, and a larger cell the layer's own, only if it is over 10 meV lower for each magnetic atom. No other spin state of the atoms, noncollinear order, order between the layers, stacking or charge-density wave is sought. The band gaps weren't checked against measurements.", "check_against_measurements": {"summary": "The gap was compared with those of 43 bulk crystals (Crystallography Open Database), 36 of them with halogens outermost. On the 40 that gave a value it was 0.02 Å too wide on average, and 0.11 Å off in a change between two of them, against 1.0 Å for predicting none. Only three had gaps under 2 Å, which came out about 0.16 Å too narrow, and without them the error is 0.09 Å against 0.46. All but one had at most 8 atoms in a layer's cell, as only half of the list does. The comparison leaves out hydroxides, which are unchecked, and five layers with pnictogens outermost that had been compared earlier, one of which was 1.1 Å wider than its bulk crystal. The stiffnesses were compared with 13 crystals' each, nearly all from a bulk crystal's elastic constants or vibrations, which needn't be a bilayer's. A change in the shear stiffness was off by a factor of 2.3, against 2.7 for predicting none, and one in the normal stiffness by a factor of 2.6, which is no better than predicting none. Without that same pnictogen the factors are 1.5 and 1.9. The work of separation is unchecked.", "properties": {"gap between the layers": {"bar": "met", "least_change_taken_as_resolved": "0.35 Å"}}, "failed": {"normal stiffness": "an error in a change of 0.96 in the logarithm, against a bar of 0.25 and 0.88 for predicting no change"}}, "caution": "Some of these results are doubtful; see the notes after them.", "start": "The layers began as they lie in a crystal whose cell was measured, of space group 164 (the Crystallography Open Database's entry 1535971; Ehrlich et al., Zeitschrift für anorganische und allgemeine Chemie 312, 80, 1961). Their gap began at 3.25 Å. Once relaxed, they were pressed 1.2 Å closer and relaxed again, which led to the same energy, within 0.002 J/m².", "spins": "In one layer as it began, parallel spins gave a lower energy than none, in r²SCAN+rVV10. Each layer of the joint began with 1 of its 2 magnetic atoms reversed, in a cell of twice the area. In the relaxed bilayer the magnetic atoms' moments, by Hirshfeld's division, have sizes of 1.63 μB on Ti. The cell's net moment is 0.00 μB.", "k_mesh": [8, 14], "values": {"normal_stiffness_GPa_per_nm": 44.2, "breathing_mode_per_cm": 29.9, "breathing_mode_share_of_rigid_motion": 1.0, "shear_stiffness_GPa_per_nm": 10.9, "shear_modes_per_cm": [14.8, 14.9], "gap_between_outermost_nuclei_angstrom": 3.208, "nearest_atoms": "Br–Br", "nearest_distance_angstrom": 3.88, "work_of_separation_J_per_m2": 0.211, "rigid_pull_angstrom_and_J_per_m2": [[-0.35, 0.0417], [-0.17, 0.0081], [0.01, 0.0], [0.19, 0.0069], [0.37, 0.0216], [0.55, 0.0398], [0.73, 0.0587], [0.91, 0.0767], [1.09, 0.0932]], "one_layer_as_it_lies_in_the_joint": {"method": "HSE06 without spin–orbit coupling", "band_gap_eV": 2.47}, "bilayer": {"method": "HSE06 without spin–orbit coupling", "band_gap_eV": 2.44}}, "structure_before_relaxing": {"lattice_angstrom": [[6.2856, 0.0, 0.0], [0.0, 3.629, 0.0], [0.0, 0.0, 25.92]], "symbols": ["Ti", "Br", "Br", "Ti", "Br", "Br", "Ti", "Br", "Br", "Ti", "Br", "Br"], "positions_angstrom": [[0.0, 0.0, 9.714], [2.095, 0.0, 8.091], [1.048, 1.814, 11.337], [3.143, 1.815, 9.714], [5.238, 1.814, 8.091], [4.19, 0.0, 11.337], [0.0, 0.0, 16.206], [2.095, 0.0, 14.583], [1.048, 1.814, 17.829], [3.143, 1.815, 16.206], [5.238, 1.814, 14.583], [4.19, 0.0, 17.829]], "layer": [0, 0, 0, 0, 0, 0, 1, 1, 1, 1, 1, 1], "starting_moments_muB": [1.0, 0.0, 0.0, -1.0, 0.0, 0.0, 1.0, 0.0, 0.0, -1.0, 0.0, 0.0]}, "structure": {"lattice_angstrom": [[6.553, 0.0, 0.0], [0.0, 3.7892, 0.0], [0.0, 0.0, 25.92]], "symbols": ["Ti", "Br", "Br", "Ti", "Br", "Br", "Ti", "Br", "Br", "Ti", "Br", "Br"], "positions_angstrom": [[0.024, 0.0, 9.806], [2.226, 0.0, 8.26], [1.099, 1.895, 11.351], [3.3, 1.895, 9.806], [5.503, 1.895, 8.26], [4.375, 0.0, 11.351], [-0.024, 0.0, 16.104], [2.178, 0.0, 14.559], [1.05, 1.895, 17.65], [3.253, 1.895, 16.104], [5.454, 1.895, 14.559], [4.327, 0.0, 17.65]], "layer": [0, 0, 0, 0, 0, 0, 1, 1, 1, 1, 1, 1], "moments_muB": [1.63, -0.03, 0.03, -1.63, 0.03, -0.03, 1.63, -0.03, 0.03, -1.63, 0.03, -0.03]}, "notes_on_the_results": {"warnings": ["The band gaps are those of this static order of the spins, and the bilayer's can depend strongly on the order between its layers. r²SCAN and HSE06 can give ordered moments, and with them a gap, to a crystal that is really a metal."]}, "run_times": ["r²SCAN+rVV10 single points (3 atoms): 9 s on 4 vCPUs (AMD EPYC).", "r²SCAN+rVV10 single points (3 atoms): 11 s on 16 vCPUs (AMD EPYC).", "r²SCAN+rVV10 relaxation of the lattice in the DFT code, 2 runs (12 atoms): 33 to 107 s each on 32 vCPUs (AMD EPYC, Intel Xeon).", "r²SCAN+rVV10 relaxation, 3 runs (6 to 12 atoms): 9 to 10 s each on 32 vCPUs (AMD EPYC, Intel Xeon).", "r²SCAN+rVV10 single points, 23 runs (12 atoms): 14 to 50 s each on 32 vCPUs (AMD EPYC, Intel Xeon).", "r²SCAN+rVV10 and HSE06 band edges, 2 runs (6 to 12 atoms): 182 to 413 s each on 16 vCPUs (Intel Xeon)."]}